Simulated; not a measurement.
{"subject": "InAs with S on 3.7% of the As sites (6.6×10²⁰ cm⁻³)", "series": ["Dopants on 3.7% of the As sites of InAs (6.6×10²⁰ cm⁻³)", "S on As in InAs"], "host": {"name": "InAs", "space_group": "F-43m", "conventional_vectors_ang": {"a": [6.082, 0.0, 0.0], "b": [0.0, 6.082, 0.0], "c": [0.0, 0.0, 6.082]}, "about": "Its lattice was relaxed beforehand in our DFT code, with r²SCAN+rVV10.", "conduction_edge_at": "Γ", "valence_edge_at": "Γ"}, "cell": {"about": "One neutral dopant in a periodic cell with the undoped lattice, so the dopants form an ordered array, all of them substitutional, with no pairs, clusters or compensating defects. It doesn't show whether so much can be dissolved, or how much of it would be active in a real sample. In particular, one neutral dopant can't form a negative DX centre by taking another's electron.", "formula": "In27As26S", "nearest_dopants_apart_ang": 12.9, "vectors_ang": [[0.0, 9.123, 9.123], [9.123, 0.0, 9.123], [9.123, 9.123, 0.0]]}, "structure": {"method": "r²SCAN in VASP 6.6.1 (our patched build), on a k-mesh of 3×3×3, through Γ, with our own optimiser. PBEsol first relaxed 6 starts with no symmetry in a cell of 64 atoms: the dopant on its site, with its neighbours moved out or in, with a bond broken in either of two ways, and shaken. r²SCAN then relaxed the lowest few there, each with the symmetry that it nearly had, and the best once more with no symmetry and a bond stretched. The lowest, and up to three others that might be lower at this concentration, were then relaxed in this cell. A form with less symmetry is taken only if it's lower by about 0.03 eV. In r²SCAN, a dopant whose valence differs from the replaced atom's began with a moment, and unless one is given lost it, or was lower without it. A hybrid's own relaxation, which wasn't run, might trap a carrier that this leaves free.", "site": "As site, beside 4 In", "point_group": "-43m", "keeps_the_site's_symmetry": true, "dopant's_move_ang": 0.0, "bonds_ang": ["In 2.658", "In 2.658", "In 2.658", "In 2.658"], "the_replaced_atom's_bonds_ang": ["In 2.634", "In 2.634", "In 2.634", "In 2.634"], "atoms_near_the_dopant_ang": ["S 0.000 0.000 0.000", "In -1.535 1.535 1.535", "In 1.535 -1.535 1.535", "In -1.535 -1.535 -1.535", "In 1.535 1.535 -1.535"]}, "lattice_strain": {"method": "r²SCAN in VASP 6.6.1 (our patched build): the doped cell's stress, less the undoped cell's and corrected for the plane waves' cutoff and the forces left on its atoms, over the host's stiffness. This is the strain that would free the cell, to first order, averaged over the dopant's orientations. It includes the free carriers' own effect. The bands below are at the undoped lattice, and the gap's further change is the undoped host's under this strain, in r²SCAN.", "known_error": "Against measured lattices, for 17 dopants in Si, Ge, diamond, GaAs, GaSb and two oxides, the median error in the strain over the dopants' density was 0.25 Å³, or 9%, with every sign right, which passed our check. In those oxides, Nb's in SrTiO₃ was 1% too large, and Sn's in In₂O₃ 37% too small. It has no layered host. ", "mean_linear_strain_percent": 0.11, "linear_strain_over_the_dopants'_density_ang3": 1.67, "gap's_further_change_eV": -0.018}, "bands": {"method": "Each method is a self-consistent run in VASP 6.6.1 (our patched build) on the structure above, with a Gaussian smearing of 0.08 eV and no spin–orbit coupling. Our own script unfolds its orbitals by projecting them on the host's Bloch states. A doped cell's band edge is where most of the weight of the host's edge state has gone, so the dopant's own states may lie in the gap beyond it. Where the dopant splits degenerate states, an edge or valley is the mean of those that fold onto one k-point of the cell. Changes are from the same cell with no dopant, and an edge's own shift is against the mean potential at the cores of the host's atoms beyond the dopant's neighbours. A share on an atom is that of the weight within all the atoms' spheres. Carriers count as free where over half of their orbital (or 35%, if that gives a whole number of them) lies on the host's few states nearest the edge, or nearly all on its nearest dozen, and the edge itself holds some. Two filled orbitals that share one such state evenly count as one. The plane waves reach 330 eV, with the PAW files As_GW, In_d_GW and S_GW. The undoped host's Fermi surface for that many carriers comes from fine k-meshes of its primitive cell, in the same method, at 0 K, and gives the rigid bands' values. The unfolded band's shift and slope at 4 pairs of k-points then give the values with the dopant, and those with the same carriers in a uniform background in its place. Those points lie away from the array's Bragg planes, on HSE06's surface for the nearest of 0.5, 1, 2 or 3 carriers in the cell. An ordered array also slows an orbital just by mixing in the host's states that it folds nearby, as a random alloy wouldn't. So the slope is divided by that which the same mixture of up to 14 of the nearest would have in the rigid bands. The Fermi level and the edges keep the array's repulsion between those states, except among nearly level ones, whose mean is taken. The optical mass is ne²/ε₀ωp², with ωp unscreened, so a measured plasma edge lies lower by about √ε∞. It has no enhancement by phonons. None of these functionals has the carriers' dynamical screening, which narrows a real doped crystal's gap, and only the hybrid has part of their exchange. The absorption edge is the lowest vertical transition that the carriers don't block, whether or not it's allowed, with no excitons or band tails. The band that holds no carriers is taken to shift as its edge does. The array folds host states near the conduction edge onto each other, and the dopant's self-consistent potential mixes them. The scattering potential is the root-mean-square matrix element between those that first become nearly level, about 1.21 eV from the edge and 0.60 Å⁻¹ apart, times the cell's volume. Where a second band is nearly level at the same wavevector, the mean includes the element with it too, which may be zero by symmetry. In the Born approximation the rate of scattering between them goes as its square. It isn't a mobility, and says nothing of scattering between other states. It's left out where the dopant mixes them strongly with further levels.", "known_error": "The masses missed our check against measured plasma energies: for 10 pairs of host and dopant, HSE06's median error was 32%, and the meta-GGAs' 19 to 34%. In HSE06, Mo in In₂O₃ got no mass, and counts as a miss. P in Ge was within 1%, Sn in In₂O₃ about 10% too light, C in GaAs 45% too heavy, and Nb in SrTiO₃ 65% too light. Two labs' masses for Al in ZnO themselves differ by a factor of 1.8. The rise of the absorption edge, or of the Fermi level over the valence edge, missed our check: for 10 donors in oxides and GaN, HSE06's was always above the measured one, by a median of 0.24 eV, or 82%, and the meta-GGAs' by 0.23 to 0.29 eV. It had the right order in 39 of the 41 pairs of one lab's samples that differ by over 0.05 eV. The gap's narrowing by carriers missed our check: for Si in β-Ga₂O₃ and Zn in GaAs, HSE06 gave only about 12% of that inferred from measurements, and the meta-GGAs about 5%. In our tests on F in ZnO and Al in Si, a cutoff of 620 eV with finer grids moved the meta-GGAs' change of gap, Fermi level and mass by at most 1%. For Al in 54 atoms of Si, a finer k-mesh moved HSE06's by 3%, 1% and under 1%. The array's shape matters. For 147 dopants in two shapes of cell, scaled to one concentration, r²SCAN's change of gap differed by a median of 0.012 eV (28% of it), and for one in ten by over 0.04 eV, or more than its own size. Between two shapes of cell, for 120 donors and acceptors in r²SCAN, the dopant's effect on the Fermi level differed by a median of 0.006 eV (2% of its depth), and for one in ten by over 0.04 eV (9%). Its effect on the mass differed by under 4% of the mass for nine in ten. ", "HSE06, a screened hybrid": {"k_mesh": "2×2×2, through Γ", "spin": "It was run without spin.", "outcome": "Each dopant gives 1 free electron to the host's conduction band, or 6.6×10²⁰ cm⁻³.", "undoped_gap_eV": 0.394, "gap_change_eV": -0.088, "conduction_edge": {"shift_eV": -0.161, "weight_kept_percent": 96, "on_the_dopant_percent": 2.2}, "valence_edge": {"shift_eV": -0.073, "weight_kept_percent": 96, "on_the_dopant_percent": 1.0}, "free_electrons": {"with_the_dopant": {"fermi_level_above_the_conduction_edge_eV": 1.442, "fermi_level_above_the_valence_edge_eV": 1.748, "absorption_edge's_rise_eV": 1.444, "optical_mass_in_electron_masses": 0.237, "unscreened_plasma_energy_eV": 1.96}, "undoped_in_a_uniform_background": {"gap_change_eV": -0.038, "fermi_level_above_the_conduction_edge_eV": 1.402, "absorption_edge's_rise_eV": 1.455, "optical_mass_in_electron_masses": 0.23, "unscreened_plasma_energy_eV": 1.99}, "undoped_with_rigid_bands": {"fermi_level_above_the_conduction_edge_eV": 1.391, "absorption_edge's_rise_eV": 1.482, "optical_mass_in_electron_masses": 0.232, "unscreened_plasma_energy_eV": 1.98, "states_at_the_fermi_level_per_eV_cm3": 3.3e+21}}, "band_at_the_fermi_surface": {"slope_over_the_undoped_band's": 0.98, "at_each_pair_of_k_points": [0.99, 0.98, 0.98, 0.96], "with_only_the_seven_nearest_put_down_to_the_array": 0.96, "with_the_array's_own_slowing": 0.89, "weight_kept_percent": 90, "on_the_dopant_percent": 2.8, "mostly_in_its_shell": "s", "on_the_replaced_atom_when_undoped_percent": 1.5}, "scattering_potential_for_electrons_eV_ang3": 150.0, "notes": ["The dopant's effect on the Fermi level's depth is uncertain, as another method's note shows."]}, "r²SCAN, a meta-GGA": {"k_mesh": "6×6×6, through Γ", "spin": "It was run without spin.", "outcome": "Each dopant gives 1 free electron to the host's conduction band, or 6.6×10²⁰ cm⁻³.", "gap_change_eV": -0.051, "conduction_edge": {"shift_eV": -0.122, "weight_kept_percent": 97, "on_the_dopant_percent": 2.0}, "valence_edge": {"shift_eV": -0.07, "weight_kept_percent": 96, "on_the_dopant_percent": 1.1}, "free_electrons": {"with_the_dopant": {"fermi_level_above_the_conduction_edge_eV": 1.37, "fermi_level_above_the_valence_edge_eV": 1.447, "absorption_edge's_rise_eV": 1.402, "optical_mass_in_electron_masses": 0.244, "unscreened_plasma_energy_eV": 1.93}, "undoped_in_a_uniform_background": {"gap_change_eV": -0.009, "fermi_level_above_the_conduction_edge_eV": 1.343, "absorption_edge's_rise_eV": 1.417, "optical_mass_in_electron_masses": 0.237, "unscreened_plasma_energy_eV": 1.96}, "undoped_with_rigid_bands": {"fermi_level_above_the_conduction_edge_eV": 1.344, "absorption_edge's_rise_eV": 1.428, "optical_mass_in_electron_masses": 0.237, "unscreened_plasma_energy_eV": 1.96, "states_at_the_fermi_level_per_eV_cm3": 3.5e+21}, "rigid_bands'_change_with_spin_orbit_coupling": {"fermi_level's_depth_eV": -0.002, "optical_mass_percent": 0}}, "band_at_the_fermi_surface": {"slope_over_the_undoped_band's": 0.97, "at_each_pair_of_k_points": [0.99, 0.98, 0.98, 0.95], "with_only_the_seven_nearest_put_down_to_the_array": 0.96, "with_the_array's_own_slowing": 0.89, "weight_kept_percent": 89, "on_the_dopant_percent": 2.5, "mostly_in_its_shell": "s", "on_the_replaced_atom_when_undoped_percent": 1.4}, "scattering_potential_for_electrons_eV_ang3": 130.0, "notes": ["The dopant's effect on the Fermi level's depth is uncertain. Against the uniform background it's +0.03 eV by the sampled k-points, but -0.03 eV by the two cells' own k-meshes, of a depth of 1.37 eV."]}, "TASK, a meta-GGA made for band gaps": {"k_mesh": "6×6×6, through Γ", "spin": "It was run without spin.", "outcome": "Each dopant gives 1 free electron to the host's conduction band, or 6.6×10²⁰ cm⁻³.", "gap_change_eV": -0.057, "conduction_edge": {"shift_eV": -0.132, "weight_kept_percent": 97, "on_the_dopant_percent": 2.3}, "valence_edge": {"shift_eV": -0.075, "weight_kept_percent": 96, "on_the_dopant_percent": 1.0}, "free_electrons": {"with_the_dopant": {"fermi_level_above_the_conduction_edge_eV": 1.312, "fermi_level_above_the_valence_edge_eV": 1.909, "absorption_edge's_rise_eV": 1.352, "optical_mass_in_electron_masses": 0.272, "unscreened_plasma_energy_eV": 1.83}, "undoped_in_a_uniform_background": {"gap_change_eV": -0.023, "fermi_level_above_the_conduction_edge_eV": 1.288, "absorption_edge's_rise_eV": 1.362, "optical_mass_in_electron_masses": 0.261, "unscreened_plasma_energy_eV": 1.86}, "undoped_with_rigid_bands": {"fermi_level_above_the_conduction_edge_eV": 1.285, "absorption_edge's_rise_eV": 1.382, "optical_mass_in_electron_masses": 0.263, "unscreened_plasma_energy_eV": 1.86, "states_at_the_fermi_level_per_eV_cm3": 3.5e+21}}, "band_at_the_fermi_surface": {"slope_over_the_undoped_band's": 0.97, "at_each_pair_of_k_points": [0.98, 0.97, 0.97, 0.95], "with_only_the_seven_nearest_put_down_to_the_array": 0.96, "with_the_array's_own_slowing": 0.89, "weight_kept_percent": 91, "on_the_dopant_percent": 2.9, "mostly_in_its_shell": "s", "on_the_replaced_atom_when_undoped_percent": 1.6}, "scattering_potential_for_electrons_eV_ang3": 140.0, "notes": ["The dopant's effect on the Fermi level's depth is uncertain. Against the uniform background it's +0.02 eV by the sampled k-points, but -0.04 eV by the two cells' own k-meshes, of a depth of 1.31 eV."]}, "LAK, a meta-GGA made for gaps and bonding": {"k_mesh": "6×6×6, through Γ", "spin": "It was run without spin.", "outcome": "Each dopant gives 1 free electron to the host's conduction band, or 6.6×10²⁰ cm⁻³.", "gap_change_eV": -0.068, "conduction_edge": {"shift_eV": -0.136, "weight_kept_percent": 95, "on_the_dopant_percent": 2.4}, "valence_edge": {"shift_eV": -0.068, "weight_kept_percent": 96, "on_the_dopant_percent": 1.0}, "free_electrons": {"with_the_dopant": {"fermi_level_above_the_conduction_edge_eV": 1.252, "fermi_level_above_the_valence_edge_eV": 1.772, "absorption_edge's_rise_eV": 1.269, "optical_mass_in_electron_masses": 0.26, "unscreened_plasma_energy_eV": 1.87}, "undoped_in_a_uniform_background": {"gap_change_eV": -0.008, "fermi_level_above_the_conduction_edge_eV": 1.213, "absorption_edge's_rise_eV": 1.289, "optical_mass_in_electron_masses": 0.251, "unscreened_plasma_energy_eV": 1.9}, "undoped_with_rigid_bands": {"fermi_level_above_the_conduction_edge_eV": 1.214, "absorption_edge's_rise_eV": 1.299, "optical_mass_in_electron_masses": 0.252, "unscreened_plasma_energy_eV": 1.9, "states_at_the_fermi_level_per_eV_cm3": 3.6e+21}}, "band_at_the_fermi_surface": {"slope_over_the_undoped_band's": 0.97, "at_each_pair_of_k_points": [0.99, 0.98, 0.98, 0.95], "with_only_the_seven_nearest_put_down_to_the_array": 0.95, "with_the_array's_own_slowing": 0.88, "weight_kept_percent": 89, "on_the_dopant_percent": 2.7, "mostly_in_its_shell": "s", "on_the_replaced_atom_when_undoped_percent": 1.4}, "scattering_potential_for_electrons_eV_ang3": 150.0, "notes": ["The dopant's effect on the Fermi level's depth is uncertain. Against the uniform background it's +0.04 eV by the sampled k-points, but -0.03 eV by the two cells' own k-meshes, of a depth of 1.25 eV."]}}, "run_times": ["PBEsol relaxation of a doped cell in VASP, 6 runs (64 atoms): 190 to 480 s each on 8 vCPUs (AMD EPYC, Intel Xeon).", "r²SCAN relaxation of a doped cell in VASP, 2 runs (64 atoms): 977 to 4,437 s each on 32 vCPUs (AMD EPYC).", "r²SCAN relaxation of a doped cell in VASP (54 atoms): 881 s on 16 vCPUs (AMD EPYC).", "r²SCAN bands of the doped cell in VASP (54 atoms): 1,512 s on 32 vCPUs (AMD EPYC).", "r²SCAN stress of the doped cell in VASP (54 atoms): 2,202 s on 32 vCPUs (AMD EPYC).", "r²SCAN stress of the undoped cell in VASP (54 atoms): 1,851 s on 32 vCPUs (AMD EPYC).", "r²SCAN bands of the undoped cell in VASP (54 atoms): 921 s on 32 vCPUs (Intel Xeon).", "r²SCAN bands of the undoped cell with carriers in a uniform background in VASP (54 atoms): 1,957 s on 32 vCPUs (AMD EPYC).", "TASK bands of the doped cell in VASP (54 atoms): 1,202 s on 32 vCPUs (AMD EPYC).", "TASK bands of the undoped cell in VASP (54 atoms): 1,271 s on 32 vCPUs (AMD EPYC).", "TASK bands of the undoped cell with carriers in a uniform background in VASP (54 atoms): 1,565 s on 32 vCPUs (AMD EPYC).", "LAK bands of the doped cell in VASP (54 atoms): 1,137 s on 32 vCPUs (AMD EPYC).", "LAK bands of the undoped cell in VASP (54 atoms): 1,525 s on 32 vCPUs (AMD EPYC).", "LAK bands of the undoped cell with carriers in a uniform background in VASP (54 atoms): 1,530 s on 32 vCPUs (Intel Xeon).", "HSE06 bands of the doped cell in VASP (54 atoms): 7,198 s on 32 vCPUs (AMD EPYC).", "HSE06 bands of the undoped cell in VASP (54 atoms): 6,918 s on 32 vCPUs (Intel Xeon).", "HSE06 bands of the undoped cell with carriers in a uniform background in VASP (54 atoms): 10,082 s on 32 vCPUs (AMD EPYC)."]}